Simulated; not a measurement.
{"formula": "RbGdTe4", "space_group": "P4/nbm", "property": "surface energy and band edges", "of": {"face": "(1 0 0)", "termination": "2 Te, with RbGd at 0.99 Å beneath it as cut"}, "method": {"name": "r²SCAN+rVV10 on a slab, with HSE06 for the band edges that are marked so", "program": "dft", "known_error": "Magnets with a gap are untested, and on ten faces of other crystals ionisation energies were on average 0.8 eV too low in r²SCAN and 0.4 eV off in HSE06, and up to 1.7 and 1.1 too low."}, "notes": ["The slab was started in the crystal's magnetic order, and no other was tried at the face.", "The moments are sizes, for each element's outermost atoms, however deep those lie. Each is within a sphere whose radius is about 0.4 of its atom's shortest bond, so a change in that bond at the face changes the value by that alone.", "The cut breaks 6.5 Gd–Te (3.22 Å) and 6.5 Rb–Te (3.74 Å) bonds per nm², for the two new faces together.", "The slab's atoms weren't shaken in DFT, so any distortion that orders the orbitals at the face may have been missed. In our tests with a U on six faces whose ions have a choice of orbitals, shaking lowered two surface energies, by 12 and 23%.", "The slab is bare and stoichiometric. A learned potential (PET-OMat, with Tb for Gd) chose its cut and starting positions, from which r²SCAN+rVV10 relaxed it, with its middle held. A reconstruction may have been missed.", "The values leave out spin–orbit coupling.", "The remaining notes are on the crystal's structure and ground state.", "r²SCAN+rVV10 can choose the wrong magnetic order, or give one to a crystal that really has none."], "caution": "The crystal's structure or ground state is in some doubt; see the notes after the results.", "values": {"surface_energy_J_per_m2": 0.52, "ionisation_energy_eV": 4.22, "electron_affinity_eV": 3.74, "ionisation_energy_hse06_eV": 4.3, "electron_affinity_hse06_eV": 3.54, "gap_at_face_eV": 0.48, "tensile_surface_stress_averaged_over_directions_N_per_m": 0.7, "outer_atoms_move_out_from_slab_middle_A": {"Te": 0.07}, "moment_within_spheres_of_topmost_atoms_μB": {"Gd": 7.06}, "their_moment_within_spheres_in_the_crystal_μB": {"Gd": 7.07}}, "structure": {"origin_choice": 2, "cell": {"a": 6.871, "c": 8.988}, "sites": [["Rb", "2a", 0.25, 0.25, 0], ["Gd", "2b", 0.25, 0.25, 0.5], ["Te", "8m", 0.1061, 0.8939, 0.2949]], "relaxed_in": "r²SCAN+rVV10", "starting_structure": "a measured one from the Crystallography Open Database", "slab": {"atoms": 72, "thickness_A": 20.6, "surface_cell": {"a": 11.31, "b": 11.31, "gamma": 105.2}}}, "ground_state": {"method": "r²SCAN+rVV10", "program": "dft", "energy_above_hull_meV_per_atom": 0, "magnetic_order": "antiferromagnetic"}, "notes_on_the_results": {"notes": ["The remaining notes are on the crystal's structure and ground state.", "In r²SCAN+rVV10, a gap as narrow as this crystal's is often half the real one, or less."]}, "run_times": {"this_property": ["The learned potential PET-OMat, first guess at the structure, which DFT may not use (24 atoms): 7 s on 4 vCPUs (Intel Xeon).", "The learned potential PET-OMat, screening and relaxations of candidate slabs, 4 runs: from 81 s (at most 96 atoms, 1 face) to 11 min (at most 96 atoms, 12 faces) on 16 vCPUs, summing to 17 min.", "r²SCAN+rVV10 relaxation in a fixed cell, 8 runs (spin-polarised, cell with vacuum): from 69 s (48 atoms, 4 k-points, 4 steps) to 5.1 min (72 atoms, 4 k-points, 10 steps) on 16 vCPUs (AMD EPYC), summing to 22 min.", "r²SCAN+rVV10 single point, 15 runs (spin-polarised): from 29 s (24 atoms, 45 k-points) to 3.0 min (72 atoms, 9 k-points, cell with vacuum) on 16 vCPUs, summing to 20 min.", "r²SCAN+rVV10 single point with band energies, 6 runs (spin-polarised): from 16 s (24 atoms, 16 k-points, bands at 1 k-point) to 5.9 min (72 atoms, 9 k-points, bands at 14 k-points, cell with vacuum) on 16 vCPUs (AMD EPYC), summing to 20 min.", "HSE06 single point with band energies, 2 runs (24 atoms, 16 k-points, bands at 2 k-points, spin-polarised): 88 s to 2.1 min each on 32 vCPUs (AMD EPYC).", "PBEsol+U single point, 2 runs (24 atoms, 9 k-points, spin-polarised): 23 to 24 s each on 4 vCPUs (AMD EPYC).", "PBEsol+U search for the lowest filling of the orbitals (24 atoms, 9 k-points, spin-polarised, light settings): 1.8 min on 4 vCPUs (AMD EPYC).", "HSE06 single point, 4 runs (48 atoms, 4 k-points, spin-polarised, cell with vacuum): 8.7 to 13 min each on 16 vCPUs (AMD EPYC), summing to 46 min.", "Together these used 35 vCPU-hours.", "These runs were for 4 cuts of its faces together."]}}